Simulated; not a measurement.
{"formula": "Ba6TeSe4", "space_group": "Cmcm", "property": "electric field gradients and quadrupole couplings", "method": {"name": "r²SCAN+rVV10", "program": "dft", "known_error": "In our tests on 74 crystals, none a known magnet or with a U, 83 quadrupole couplings lay typically 10% from the measured ones, but small ones can be far off, and in four salts with nearly degenerate d orbitals Fe's Mössbauer splittings were mostly 1.6 to 3 times too large."}, "notes": ["The gradients are for atoms at rest. Vzz is the tensor's principal value of largest size. A coupling is the size of eQVzz/h, for the isotope's tabulated quadrupole moment Q (Stone, IAEA, INDC(NDS)-0833, 2021). A site's number counts its element's sites in the structure's order.", "Spin–orbit coupling is left out, which can move the gradients at and beside Te. In our tests it moved some heavy elements' by next to nothing, and Bi's in Bi₂Se₃ by over half.", "The gradients are those of the magnetic state, whose order, uneven filling of the orbitals or slight distortion can give a site a gradient or an asymmetry that the structure's symmetry forbids. Where it makes a site's atoms differ, the largest is given. An NQR line leaves out the hyperfine field of that order, which would split it.", "The remaining notes are on the crystal's structure and ground state.", "r²SCAN+rVV10 can give a metal moments that are too large, or that the real one lacks, and can choose the wrong order."], "caution": "Some of these results are doubtful; see the notes after them.", "values": {"sites": {"Ba1": {"Vzz_1e21_V_per_m2": -0.98, "asymmetry": 0.2, "Vzz_axis": "towards a neighbouring Se", "isotope": "137Ba", "quadrupole_coupling_size_MHz": 5.59, "highest_NQR_line_MHz": 2.82}, "Ba2": {"Vzz_1e21_V_per_m2": -4.41, "asymmetry": 0.39, "Vzz_axis": "along c", "isotope": "137Ba", "quadrupole_coupling_size_MHz": 25.1, "highest_NQR_line_MHz": 12.9}, "Ba3": {"Vzz_1e21_V_per_m2": 10.1, "asymmetry": 0.11, "Vzz_axis": "towards a neighbouring Se", "isotope": "137Ba", "quadrupole_coupling_size_MHz": 57.6, "highest_NQR_line_MHz": 28.9}, "Ba4": {"Vzz_1e21_V_per_m2": 1.65, "asymmetry": 0.4, "Vzz_axis": "at 28° to its shortest bond (to Se)", "isotope": "137Ba", "quadrupole_coupling_size_MHz": 9.4, "highest_NQR_line_MHz": 4.82}, "Te": {"Vzz_1e21_V_per_m2": 7.51, "asymmetry": 0.63}, "Se1": {"Vzz_1e21_V_per_m2": -1.03, "asymmetry": 0.84}, "Se2": {"Vzz_1e21_V_per_m2": 1.07, "asymmetry": 0.74}}}, "structure": {"cell": {"a": 4.691, "b": 15.359, "c": 23.713}, "sites": [["Ba", "4a", 0, 0, 0], ["Ba", "4c", 0, 0.1696, 0.25], ["Ba", "8f", 0, 0.2738, 0.5815], ["Ba", "8f", 0, 0.4581, 0.1627], ["Te", "4c", 0, 0.8398, 0.25], ["Se", "8f", 0, 0.0921, 0.1245], ["Se", "8f", 0, 0.3626, 0.0426]], "relaxed_in": "r²SCAN+rVV10", "starting_structure": "a calculated one from the Alexandria database"}, "ground_state": {"method": "r²SCAN+rVV10", "program": "dft", "energy_above_hull_meV_per_atom": 46, "magnetic_order": "ferromagnetic", "kind_of_order_is_decided_in_this_method": false}, "notes_on_the_results": {"notes": ["At Te, Se1 and Se2, a coarser mesh of k-points may change the gradient by up to a quarter, or by 0.04 × 10²¹ V/m² where it is small.", "Where the asymmetry is near 1, Vzz's sign and axis say little.", "The remaining notes are on the crystal's structure and ground state.", "The magnetic order is undecided, since a rougher run with opposed spins, which are slight within the atomic spheres, ended near or below parallel spins and wasn't followed up."]}, "run_times": {"this_property": ["r²SCAN+rVV10 single point with electric field gradients, 2 runs (22 atoms, spin-polarised): 4.3 min (225 k-points) and 5.1 min (216 k-points) on 16 vCPUs."]}}